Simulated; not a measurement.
{"formula": "Li2MgSi", "space_group": "P-43m", "property": "point defect", "of": {"defect": "N on Si's site"}, "method": {"name": "r²SCAN supercell at one k-point, searched from several starting structures in PBEsol, corrected for its size, and set against HSE06's band edges", "program": "VASP 6.6.1, with our DFT code for the band edges and the permittivity, and pydefect 0.10.1 for the correction"}, "notes": ["Charges from +1 to −1 were calculated, in a supercell of 64 atoms whose images lie 11.0 Å apart. There, at one mean-value k-point, away from Γ, VASP relaxed eleven defect structures with PBEsol, and then, with r²SCAN, the best at each charge that the defect held. A relaxation stops, often at its first step in the second functional, once it is predicted to gain under 4 meV more in the first or 8 meV in the second, and that gain is counted. One that runs out of steps may have up to 50 meV left. The size correction (after Kumagai and Oba) uses a static permittivity of 25, from our DFT code's perturbation theory with r²SCAN. That functional gives this crystal a direct gap of only 0.46 eV, so the permittivity is a rough one, from a coarse k-mesh that avoids the points of high symmetry.", "Only the nearest neighbours are listed, so longer bonds may be left out.", "The remaining notes are on the crystal's structure and ground state.", "A real form can lie above another if it is made at high pressure or temperature. DFT can also misrank two forms, as r²SCAN puts rutile above anatase, and hcp Co above bcc."], "caution": "Some of these results are doubtful; see the notes after them.", "structure": {"cell": {"a": 6.348}, "sites": [["Li", "1a", 0, 0, 0], ["Li", "3d", 0.5, 0, 0], ["Li", "4e", 0.227, 0.227, 0.227], ["Mg", "1b", 0.5, 0.5, 0.5], ["Mg", "3c", 0, 0.5, 0.5], ["Si", "4e", 0.7526, 0.7526, 0.7526]], "relaxed_in": "r²SCAN", "starting_structure": "a calculated one from the Materials Project"}, "values": {"stable_charges": null, "transition_levels": null, "formation_energy_with_fermi_level_at_valence_band_top_eV": null, "formation_energy_with_fermi_level_in_mid_gap_eV": null}, "ground_state": {"method": "r²SCAN", "program": "our DFT code", "energy_above_hull_meV_per_atom": 7, "magnetic_order": "none"}, "notes_on_the_results": {"notes": ["The band edges are HSE06's, by our DFT code, 0.5 eV apart. Aligned by the mean electrostatic potential, HSE06's valence-band top lies 0.18 eV below r²SCAN's, and its conduction-band bottom 0.04 eV below r²SCAN's, whose gap is 0.36 eV with the supercell's settings. Unless it is said below, a deep level stays put while those edges move, so its depth changes by that edge's shift.", "The defect's levels aren't settled, since the perfect crystal itself may gain by the distortion that the defect sets off.", "What follows is what came out all the same, and none of it is settled. As the Fermi level rises through the gap, the defect's charge goes from 0 to −1. (0/−1) is shallow: no deeper state of its hole was found, and a hydrogen-like model with a calculated band mass of 0.27 free-electron masses binds it by under 0.01 eV.", "At a charge of −1, it has 4 Mg at 1.95 to 2.09 Å and 2 Li at 2.10 Å, where Si had 7 Li at 2.72 to 3.02 Å and 4 Mg at 2.76 Å (of which 6 Li are now 3.67 to 4.79 Å away), and lies 1.6 Å off the site, and one Mg atom has moved 2.5 Å towards the defect's site.", "At a charge of +1 it can rearrange, but the best such structure that was found misses being stable by 0.66 eV where it comes nearest: it has 4 Mg at 2.10 to 2.14 Å, where Si had 7 Li at 2.72 to 3.02 Å and 4 Mg at 2.76 Å (of which 7 Li are now 3.00 to 3.90 Å away), and lies 0.7 Å off the site.", "Formation energy, not settled: 1.00 eV with the Fermi level in mid-gap (1.25 eV at the valence-band top and 0.76 eV at the conduction-band bottom), under the conditions of growth that favour the defect most, with chemical potentials, counted from the elements at 0 K, of −2.33 eV for N and −0.79 eV for Si, in equilibrium with solid Li₁₄MgSi₄ from the Materials Project, solid LiMg₂ from the Materials Project and solid MgSiN₂ from the Materials Project.", "At a charge of −1 the extra electrons spread widely from each of the search's usual starting structures that settled in PBEsol, whose conduction band lies too low. So four distorted starting structures were relaxed again at a k-point where that band lies 0.63 eV higher. The lowest structure that kept those electrons localised was relaxed in r²SCAN at the usual k-point, and kept them there too.", "The remaining notes are on the crystal's structure and ground state.", "The crystal lies 7 meV per atom above another structure of this formula, one from our own calculations in space group P6_3mc.", "In r²SCAN, a gap as narrow as this crystal's is often half the real one, or less."], "on_the_method": {"known_error": "Twenty donors' levels were 0.15 eV from measured ones on average, but the seven deeper than 0.1 eV were 0.4 off and the worst 1.4; formation energies were 0.5 eV off for Schottky and Frenkel pairs, nearly all in halides, and a like calculation of neutral oxygen vacancies was 0.8 eV off."}}, "run_times": {"this_property": ["Our DFT code, r²SCAN single point (16 atoms, 54 k-points): 8 s on 4 vCPUs (AMD EPYC).", "Our DFT code, HSE06 single point with band energies (16 atoms, 54 k-points, bands at 2 k-points): 37 s on 16 vCPUs (AMD EPYC).", "Our DFT code, r²SCAN single point with band energies (16 atoms, 5×5×5 k-mesh, bands at 4 k-points): 8 s on 4 vCPUs (AMD EPYC).", "Our DFT code, r²SCAN DFPT permittivity and Born charges with their ground state (16 atoms, 32 k-points): 2.0 min on 4 vCPUs (AMD EPYC).", "Our DFT code, r²SCAN DFPT Γ-point phonons with their ground state (16 atoms, 32 k-points): 2.8 min on 16 vCPUs (AMD EPYC).", "pydefect, finite-size charge corrections, 11 runs: 2 to 3 s each on 4 vCPUs (AMD EPYC), summing to 27 s.", "Its runs, timed or not, include those on the perfect crystal, and any on an element, but not those behind its hull of competing phases."]}}